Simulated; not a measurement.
{"material": "Ni(111) on BaWO₄(101) (scheelite structure)", "family": "metal films on oxides and halides", "design": {"metal": "Ni(111)", "substrate": "BaWO4(101)"}, "interface": "Ni(111) on BaWO₄(101) (scheelite structure)", "metal_structure": "fcc", "model": "A clean film on a clean face, at 0 K. It is strained to a common cell with at least six of its atoms to a layer, and never to a smaller one or a multiple of that, even where the two lattices match, so it usually meets the face at many different sites. The work of adhesion is the work to part them, or twice the metal's surface energy if that is less. The contact angle follows from it by the Young–Dupré equation.", "method": "r²SCAN+rVV10 with PAW at 450 eV, in the DFT code. The learned potential PET-MAD searched for the face's reconstruction and the film's placing, and DFT relaxed the lowest that it found, with the ceramic's lower half held and the film's outer layers rigid. There is no dipole correction. Each material's crystal and surface energy, and an insulator's band edges, were calculated once beforehand, and aren't among this design's timed runs.", "check_against_measurements": {"summary": "The work of adhesion was compared with published wetting, mostly read at second hand (Harding 1970, Ogino 1973, Li 1992, Gladkikh 2015, and others). Nearly all is of liquid drops, whose works were divided by 0.78, the median ratio of the liquids' measured tensions to the calculated surface energies. On 46 pairs, changes were 0.73 J/m² off, against 0.84 for predicting none, but changes of substrate alone were no better than predicting none, and Fe, Co and Ni on silica came out about 1 J/m² too low. So the least change is supported only for a change of metal. A single contact angle, fitted to all pairs, does better, at 0.60. Pairs that reacted in the laboratory were left out, though some are allowed here, such as Ti on MgO. The angle was not scored, and the height and the barrier are unchecked. Three pairs that were found later, on Y₂O₃ and BaTiO₃, were missed by 0.4 to 0.6 J/m², and leave those figures nearly as they are. Only 16 of the listed crystals were compared, so the rest are unchecked, as are films of Sb, Bi and compounds.", "properties": {"work of adhesion": {"bar": "missed, with an error in a change of 0.73 J/m² where at most 0.45 was allowed, and 73% of signs right where 80% were needed", "least_change_taken_as_resolved": "0.8 J/m²"}}, "failed": {"a work of adhesion's change between two substrates": "an error in a change of 0.68 J/m², against a bar of 0.45 and 0.60 for predicting no change"}}, "warnings": ["The pair was screened for reactions by a potential with no spin, which can miss this metal's.", "There is no Hubbard U, and no spin unless the metal is a magnet, so electrons that pass to the oxide's cations are poorly described."], "work_of_adhesion_J_per_m2": 0.6, "work_to_part_J_per_m2": 0.6, "work_to_part_before_sides_relax_J_per_m2": 0.87, "work_to_part_by_PET_MAD_J_per_m2": 0.41, "given_back_as_sides_relax_J_per_m2": {"film": 0.13, "ceramic": 0.14}, "contact_angle_degrees": 139, "metal_surface_energy_J_per_m2": 2.47, "ceramic_surface_energy_mean_of_both_faces_J_per_m2": 0.69, "first_layer_above_highest_ceramic_atom_angstrom": 2.22, "first_layer_to_nearest_ceramic_atom": {"Ni–Ba": {"least_angstrom": 2.91, "mean_angstrom": 3.69, "film_atoms": 15, "film_atoms_near_the_least": 3, "near_means_within_angstrom": 0.35}, "Ni–O": {"least_angstrom": 2.05, "mean_angstrom": 2.95, "film_atoms": 15, "film_atoms_near_the_least": 4, "near_means_within_angstrom": 0.35}, "Ni–W": {"least_angstrom": 3.26, "mean_angstrom": 4.13, "film_atoms": 15, "film_atoms_near_the_least": 4, "near_means_within_angstrom": 0.35}}, "in_the_top_angstrom_of_a_cell_of_the_bare_face": "3 O and 1 Ba", "area_angstrom2": 77.3, "film_principal_strains": [0.0249, -0.0336], "angle_as_laid_between_film_shortest_in_plane_bond_and_face_shortest_repeat_degrees": 10.7, "k_mesh": [4, 3, 1], "electron_barrier_with_HSE06_edges_eV": 2.17, "ceramic_HSE06_gap_on_its_mesh_eV": 6.33, "barrier_range_over_the_middle_atoms_eV": 0.4, "barrier_definition": "The bulk's HSE06 conduction edge, lined up on the electrostatic potential at the slab's middle atoms, less the slab's r²SCAN+rVV10 Fermi level. The range is the span of those atoms' line-ups. That span is between single sites of a thin, relaxed slab, and isn't the mean's error. In 173 test designs the innermost atoms alone moved the mean by at most about 0.25 eV.", "bulk_HSE06_and_r2SCAN_edges_seconds_on_16_CPUs": 168, "crystals": ["BaWO₄ is indexed in I41/a, with a = 5.615 Å, c = 12.570 Å, as DFT relaxed it. It started from the Materials Project's entry mp-19048, which PET-MAD relaxed first."], "structure_relaxed_by_PET_MAD": {"cell_angstrom": [[-5.314, 5.199, 0.0], [-9.554, -5.199, 0.0], [0.0, 0.0, 28.203]], "elements": ["Ba", "Ba", "O", "O", "O", "O", "O", "O", "W", "W", "O", "O", "O", "O", "W", "W", "O", "O", "O", "O", "O", "O", "Ba", "Ba", "Ba", "Ba", "O", "O", "O", "O", "O", "O", "W", "W", "O", "O", "O", "O", "W", "W", "O", "O", "O", "O", "O", "O", "Ba", "Ba", "Ni", "Ni", "Ni", "Ni", "Ni", "Ni", "Ni", "Ni", "Ni", "Ni", "Ni", "Ni", "Ni", "Ni", "Ni", "Ni", "Ni", "Ni", "Ni", "Ni", "Ni", "Ni", "Ni", "Ni", "Ni", "Ni", "Ni", "Ni", "Ni", "Ni", "Ni", "Ni", "Ni", "Ni", "Ni", "Ni", "Ni", "Ni", "Ni", "Ni", "Ni", "Ni", "Ni", "Ni", "Ni", "Ni", "Ni", "Ni", "Ni", "Ni", "Ni", "Ni", "Ni", "Ni", "Ni", "Ni", "Ni", "Ni", "Ni", "Ni"], "positions_angstrom": [[-14.29, -0.306, 5.621], [-6.856, -0.306, 5.621], [-9.397, -1.08, 5.5], [-7.277, 4.12, 5.5], [-12.181, -1.762, 5.849], [-4.746, -1.762, 5.849], [-4.798, 1.242, 6.377], [-12.232, 1.242, 6.377], [-10.581, -1.795, 6.611], [-8.46, 3.404, 6.611], [-10.093, -3.506, 6.879], [-7.972, 1.693, 6.879], [-5.365, 3.645, 7.792], [-7.485, -1.554, 7.792], [-4.781, 1.962, 7.989], [-6.901, -3.237, 7.989], [-10.613, -0.937, 8.184], [-3.179, -0.937, 8.184], [-3.159, 2.045, 8.727], [-10.593, 2.045, 8.727], [-5.85, 0.991, 9.04], [-7.97, -4.208, 9.04], [-1.073, 0.438, 9.259], [-8.507, 0.438, 9.259], [-12.122, -1.07, 10.496], [-4.688, -1.118, 10.505], [-5.263, 3.811, 11.014], [-7.368, -1.413, 10.908], [-10.012, -2.704, 10.979], [-7.897, 2.474, 10.893], [-2.519, 0.215, 12.084], [-10.173, 0.268, 12.042], [-8.423, -2.565, 11.787], [-6.326, 2.562, 11.736], [-5.575, 0.951, 11.855], [-7.7, -4.194, 11.971], [-3.233, 2.86, 12.936], [-5.475, -2.321, 13.068], [-2.805, 1.232, 13.511], [-10.537, 1.173, 13.526], [-8.614, -1.969, 13.425], [-6.586, 2.952, 13.432], [-10.864, -3.873, 14.508], [-9.112, 1.082, 14.61], [-4.067, 0.548, 14.6], [-11.85, 0.476, 14.562], [-14.249, -0.364, 13.95], [-6.732, -0.138, 14.025], [-17.315, 5.639, 16.524], [-13.792, 2.157, 16.75], [-19.592, 4.921, 16.856], [-15.562, 3.875, 16.748], [-16.077, 1.459, 16.51], [-16.55, -0.973, 16.763], [-17.85, 3.215, 16.737], [-18.411, 0.766, 16.55], [-18.824, -1.663, 16.773], [-20.105, 2.534, 16.771], [-20.617, 0.062, 16.868], [-11.537, 2.869, 16.763], [-22.319, 1.825, 16.808], [-13.297, 4.542, 16.843], [-14.986, 6.325, 16.572], [-16.414, 6.69, 18.644], [-12.897, 3.238, 18.754], [-13.357, 0.838, 18.713], [-14.685, 5.002, 18.713], [-15.178, 2.554, 18.685], [-15.667, 0.177, 18.707], [-16.943, 4.312, 18.679], [-17.423, 1.852, 18.631], [-17.935, -0.525, 18.692], [-19.188, 3.593, 18.757], [-19.678, 1.189, 18.729], [-20.184, -1.273, 18.757], [-21.464, 2.936, 18.745], [-21.963, 0.492, 18.77], [-23.735, 2.216, 18.717], [-10.223, 2.624, 20.702], [-11.994, 4.358, 20.702], [-12.488, 1.931, 20.702], [-13.765, 6.09, 20.702], [-14.259, 3.664, 20.702], [-14.753, 1.238, 20.702], [-16.03, 5.397, 20.702], [-16.524, 2.971, 20.702], [-17.018, 0.545, 20.702], [-18.295, 4.704, 20.702], [-18.789, 2.278, 20.702], [-19.283, -0.148, 20.702], [-20.56, 4.011, 20.702], [-21.054, 1.585, 20.702], [-22.826, 3.318, 20.702], [-17.376, 5.744, 22.703], [-13.833, 2.278, 22.703], [-19.641, 5.051, 22.703], [-15.604, 4.011, 22.703], [-16.098, 1.585, 22.703], [-16.592, -0.841, 22.703], [-17.87, 3.318, 22.703], [-18.364, 0.892, 22.703], [-18.857, -1.535, 22.703], [-20.135, 2.625, 22.703], [-20.629, 0.198, 22.703], [-11.568, 2.971, 22.703], [-22.4, 1.931, 22.703], [-13.339, 4.704, 22.703], [-15.111, 6.437, 22.703]]}, "structure_relaxed_by_DFT": {"cell_angstrom": [[-5.314, 5.199, 0.0], [-9.554, -5.199, 0.0], [0.0, 0.0, 28.203]], "elements": ["Ba", "Ba", "O", "O", "O", "O", "O", "O", "W", "W", "O", "O", "O", "O", "W", "W", "O", "O", "O", "O", "O", "O", "Ba", "Ba", "Ba", "Ba", "O", "O", "O", "O", "O", "O", "W", "W", "O", "O", "O", "O", "W", "W", "O", "O", "O", "O", "O", "O", "Ba", "Ba", "Ni", "Ni", "Ni", "Ni", "Ni", "Ni", "Ni", "Ni", "Ni", "Ni", "Ni", "Ni", "Ni", "Ni", "Ni", "Ni", "Ni", "Ni", "Ni", "Ni", "Ni", "Ni", "Ni", "Ni", "Ni", "Ni", "Ni", "Ni", "Ni", "Ni", "Ni", "Ni", "Ni", "Ni", "Ni", "Ni", "Ni", "Ni", "Ni", "Ni", "Ni", "Ni", "Ni", "Ni", "Ni", "Ni", "Ni", "Ni", "Ni", "Ni", "Ni", "Ni", "Ni", "Ni", "Ni", "Ni", "Ni", "Ni", "Ni", "Ni"], "positions_angstrom": [[-14.29, -0.306, 5.621], [-6.856, -0.306, 5.621], [-9.397, -1.08, 5.5], [-7.277, 4.12, 5.5], [-12.181, -1.762, 5.849], [-4.746, -1.762, 5.849], [-4.798, 1.242, 6.377], [-12.232, 1.242, 6.377], [-10.581, -1.795, 6.611], [-8.46, 3.404, 6.611], [-10.093, -3.506, 6.879], [-7.972, 1.693, 6.879], [-5.365, 3.645, 7.792], [-7.485, -1.554, 7.792], [-4.781, 1.962, 7.989], [-6.901, -3.237, 7.989], [-10.613, -0.937, 8.184], [-3.179, -0.937, 8.184], [-3.159, 2.045, 8.727], [-10.593, 2.045, 8.727], [-5.85, 0.991, 9.04], [-7.97, -4.208, 9.04], [-1.073, 0.438, 9.259], [-8.507, 0.438, 9.259], [-12.112, -1.067, 10.5], [-4.685, -1.127, 10.524], [-5.242, 3.802, 10.941], [-7.366, -1.434, 10.836], [-10.015, -2.706, 10.962], [-7.888, 2.474, 10.861], [-2.524, 0.218, 11.909], [-10.137, 0.303, 11.908], [-8.418, -2.557, 11.757], [-6.313, 2.577, 11.697], [-5.564, 0.965, 11.829], [-7.694, -4.183, 11.942], [-3.214, 2.861, 12.85], [-5.481, -2.308, 12.987], [-2.781, 1.212, 13.371], [-10.498, 1.182, 13.421], [-8.608, -1.929, 13.38], [-6.578, 3.001, 13.38], [-10.845, -3.916, 14.362], [-9.067, 1.114, 14.481], [-4.029, 0.534, 14.455], [-11.783, 0.455, 14.455], [-14.197, -0.379, 13.921], [-6.708, -0.133, 13.989], [-17.31, 5.646, 16.495], [-13.787, 2.172, 16.738], [-19.589, 4.924, 16.827], [-15.558, 3.881, 16.719], [-16.069, 1.462, 16.474], [-16.549, -0.967, 16.745], [-17.842, 3.21, 16.727], [-18.389, 0.771, 16.533], [-18.824, -1.648, 16.747], [-20.1, 2.532, 16.763], [-20.61, 0.074, 16.842], [-11.529, 2.873, 16.751], [-22.329, 1.837, 16.787], [-13.294, 4.556, 16.82], [-14.999, 6.327, 16.574], [-16.418, 6.699, 18.647], [-12.883, 3.234, 18.753], [-13.365, 0.826, 18.704], [-14.677, 4.996, 18.706], [-15.165, 2.551, 18.68], [-15.66, 0.162, 18.701], [-16.932, 4.308, 18.667], [-17.417, 1.852, 18.628], [-17.921, -0.536, 18.682], [-19.177, 3.59, 18.752], [-19.676, 1.18, 18.724], [-20.174, -1.268, 18.75], [-21.452, 2.92, 18.743], [-21.958, 0.483, 18.761], [-23.726, 2.214, 18.71], [-10.21, 2.603, 20.711], [-11.981, 4.336, 20.711], [-12.475, 1.91, 20.711], [-13.753, 6.069, 20.711], [-14.247, 3.643, 20.711], [-14.74, 1.217, 20.711], [-16.018, 5.376, 20.711], [-16.512, 2.95, 20.711], [-17.006, 0.524, 20.711], [-18.283, 4.683, 20.711], [-18.777, 2.257, 20.711], [-19.271, -0.17, 20.711], [-20.548, 3.99, 20.711], [-21.042, 1.564, 20.711], [-22.813, 3.296, 20.711], [-17.363, 5.723, 22.713], [-13.821, 2.257, 22.713], [-19.628, 5.03, 22.713], [-15.592, 3.99, 22.713], [-16.086, 1.564, 22.713], [-16.58, -0.863, 22.713], [-17.857, 3.297, 22.713], [-18.351, 0.87, 22.713], [-18.845, -1.556, 22.713], [-20.122, 2.603, 22.713], [-20.616, 0.177, 22.713], [-11.556, 2.95, 22.713], [-22.387, 1.91, 22.713], [-13.327, 4.683, 22.713], [-15.098, 6.416, 22.713]]}, "notes_on_the_results": {"warnings": ["The ceramic's top, from which the height is taken, is at its highest O, and 0.21 Å above the bare face's. Of the atoms in its outer 1 Å, 4 of 6 O have risen by 0.18 to 0.57 Å, 2 of 2 W have risen by 0.21 to 0.26 Å and 2 of 2 Ba have sunk by 0.14 to 0.21 Å. The rest have kept their heights within 0.1 Å."]}, "run_times": ["search of a film's placings with PET-MAD (108 atoms): 92 s on 16 vCPUs (Intel Xeon).", "r²SCAN+rVV10 relaxation of a slab (108 atoms): 452 s on 60 vCPUs (Intel Xeon).", "r²SCAN+rVV10 relaxation of a slab, 4 runs (48 to 60 atoms): 101 to 922 s each on 16 vCPUs (AMD EPYC).", "r²SCAN+rVV10 levels of a slab (108 atoms): 257 s on 60 vCPUs (Intel Xeon)."]}